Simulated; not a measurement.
{"formula": "SrMgSbF", "space_group": "P4/nmm", "property": "point defect", "of": {"defect": "Sb on F's site"}, "method": {"name": "DD-RSH-CAM supercell at one k-point, with the atoms held where r²SCAN left them after a search in PBEsol, and corrected for its size", "program": "Our DFT code for the hybrid's energies, with VASP 6.6.1 for the search and the defect's orbitals, our DFT code for the band gap and the permittivities, and pydefect 0.10.1 for the correction", "known_error": "This sort of defect wasn't checked systematically, but donors' levels deeper than 0.1 eV were 0.4 eV from measured ones on average, and anion vacancies' 0.2 eV. Those checks against measurement, and any on this hybrid's levels in the notes, took its energies from VASP, and weren't repeated with our DFT code's, which are used here."}, "notes": ["Charges from +2 to −2 were calculated, in a supercell of 48 atoms whose images lie 10.0 Å apart. There, at one mean-value k-point, away from Γ, VASP relaxed 16 defect structures with PBEsol, and then, with r²SCAN, the best at each charge that the defect held. A relaxation stops, often at its first step in the second functional, once it is predicted to gain under 4 meV more in the first or 8 meV in the second, and that gain is counted. One that runs out of steps may have up to 50 meV left. The size correction (after Kumagai and Oba) uses a static permittivity of 14.8 to 15.7 by axis.", "Only the nearest neighbours are listed, so longer bonds may be left out.", "In our tests on seven alkali halides, DD-RSH-CAM's gap was within 0.45 eV of the measured one in five, and 0.8 and 1.3 eV too wide in the two fluorides. So this gap may be too wide, and levels may lie nearer one edge or both than is given.", "The remaining notes are on the crystal's structure and ground state.", "The gap in r²SCAN is typically 20 to 30% too narrow, by our tests.", "With spin–orbit coupling a gap in r²SCAN is usually too narrow, so it needn't be nearer the real one than the gap without."], "structure": {"origin_choice": 2, "cell": {"a": 4.467, "c": 9.442}, "sites": [["Sr", "2c", 0.25, 0.25, 0.3725], ["Mg", "2a", 0.75, 0.25, 0], ["Sb", "2c", 0.25, 0.25, 0.8121], ["F", "2b", 0.75, 0.25, 0.5]], "relaxed_in": "r²SCAN", "starting_structure": "a calculated one from the Alexandria database"}, "values": {"host_band_gap_eV": 1.98, "stable_charges": [2, 0, -1], "further_charges_may_be_stable": true, "transition_levels": [{"charges": "+2/0", "above_valence_band_eV": 0.79, "below_conduction_band_eV": 1.18}, {"charges": "0/-1", "above_valence_band_eV": 1.73, "below_conduction_band_eV": 0.24}]}, "ground_state": {"method": "r²SCAN", "program": "our DFT code", "energy_above_hull_meV_per_atom": 24, "magnetic_order": "none"}, "notes_on_the_results": {"notes": ["VASP then ran DD-RSH-CAM on five of the defect's structures and on the perfect cell, with the atoms held. Those are the states that were stable in r²SCAN or might become so, and the hybrid hasn't tested any other charge. The valence-band top is the perfect cell's highest level, moved by r²SCAN's step from its k-point to the true top, and the gap of 2.0 eV is DD-RSH-CAM's by our DFT code. These values leave out spin–orbit coupling, which narrows the ground state's gap by 0.17 eV. DD-RSH-CAM's share of exact exchange falls from 100% at short range to 16% at long range, which is the inverse of the crystal's electronic permittivity, and is half way between at 0.4 Å. Our DFT code then ran each of VASP's DD-RSH-CAM supercells again, with its own PAW files, starting from VASP's spins, and sought no other spin. The hybrid's energies and forces, the potentials for its size corrections and the perfect cell's levels are all our DFT code's. VASP's runs give only the shapes and heights of the defect's orbitals, which decide whether a state counts, and the atoms' shares of the spin.", "As the Fermi level rises through the gap, the defect's charge goes from +2 to 0, then −1. (+2/0) lies 0.79 eV above the valence-band top and 1.18 eV below the conduction-band bottom. It takes more than one electron at once, but there the charge +1 lies 0.03 eV higher, so near that a negative U isn't shown. (0/−1) lies 1.73 eV above the valence-band top and 0.24 eV below the conduction-band bottom.", "Counting from the valence-band top, the study from r²SCAN's energies, in HSE06's gap of 1.7 eV, has (+2/+1) at 0.63 eV; (+1/0) at 0.71 eV; (0/−1) at 1.48 eV. That puts (+2/+1) 1.06 eV, (+1/0) 0.98 eV and (0/−1) 0.20 eV below HSE06's conduction-band bottom.", "At a charge of −1, with one unpaired electron and 56% of the atoms' spin on one Sb, it has 4 Sr at 2.94 to 3.15 Å, 1 Sb at 3.07 Å and 2 F at 3.30 Å, where F had 4 Sr at 2.54 Å and 2 F at 3.16 Å, and lies 0.7 Å off the site, and one Sr atom has moved 0.8 Å away from the defect's site. At a charge of 0, it has 1 Sb at 2.81 Å, 4 Sr at 3.00 to 3.31 Å and 2 F at 3.24 Å, where F had 4 Sr at 2.54 Å and 2 F at 3.16 Å, and lies 0.9 Å off the site, and 3 Sr atoms have moved 0.6 to 0.8 Å away from the defect's site. At a charge of +2, it has 2 Sb at 2.81 Å, 2 Sr at 2.99 Å and 1 Mg at 3.18 Å, where F had 4 Sr at 2.54 Å (of which 2 Sr are now 3.53 Å away), and lies 1.6 Å off the site, and 2 Sr atoms have moved 0.7 Å away from the defect's site."]}, "run_times": {"this_property": ["Our DFT code, r²SCAN DFPT permittivity and Born charges with their ground state (8 atoms, 72 k-points, 200-point k-mesh for the density and further k-points of its own for the field's response): 97 s on 4 vCPUs (AMD EPYC).", "Our DFT code, RPA@r²SCAN dielectric matrix at one q-point with its ground state (8 atoms, 4 k-points, 786 empty bands, 150 eV screening cutoff): 21 s on 16 vCPUs (AMD EPYC).", "Our DFT code, DD-RSH-CAM single point (8 atoms, 75 k-points): 30 s on 16 vCPUs (AMD EPYC).", "Our DFT code, DD-RSH-CAM's screened stand-in single point with band energies (8 atoms, 75 k-points, bands at 3 k-points): 50 s on 16 vCPUs (AMD EPYC).", "Our DFT code, HSE06 single point with band energies (8 atoms, 75 k-points, bands at 3 k-points): 37 s on 16 vCPUs (AMD EPYC).", "Our DFT code, r²SCAN single point with band energies (8 atoms, 147 k-points, bands at 4 k-points): 7 s on 4 vCPUs (AMD EPYC).", "Our DFT code, r²SCAN DFPT Γ-point phonons, permittivity and Born charges with their ground state (8 atoms, 72 k-points, 200-point k-mesh for the density and further k-points of its own for the field's response): 53 s on 16 vCPUs (AMD EPYC).", "pydefect, finite-size charge corrections, 24 runs: 2 to 3 s each on 4 vCPUs, summing to 58 s.", "Our DFT code, DD-RSH-CAM single point of a supercell, 6 runs (48 atoms, 1 k-point): from 3.0 min to 20 min (spin-polarised) on 4 vCPUs (Intel Xeon), summing to 69 min.", "Its runs, timed or not, include those on the perfect crystal, and the semilocal search for the defect's structures."]}}